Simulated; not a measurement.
{"formula": "SrCaRh2N2", "space_group": "P-4m2", "property": "electric field gradients and quadrupole couplings", "method": {"name": "r²SCAN", "program": "dft", "known_error": "In our tests on 74 crystals, 83 quadrupole couplings of various elements lay typically 10% from the measured ones, and within 25% four times in five, though small ones can be far off."}, "notes": ["The gradients are for atoms at rest. Vzz is the tensor's principal value of largest size. A coupling is the size of eQVzz/h, for the isotope's tabulated quadrupole moment Q (Stone, IAEA, INDC(NDS)-0833, 2021)."], "caution": "Some of these results are doubtful; see the notes after them.", "values": {"sites": {"Sr": {"Vzz_1e21_V_per_m2": -3.92, "asymmetry": 0.0, "isotope": "87Sr", "quadrupole_coupling_size_MHz": 28.9, "highest_NQR_line_MHz": 4.82}, "Ca": {"Vzz_1e21_V_per_m2": -0.3, "asymmetry": 0.0, "isotope": "43Ca", "quadrupole_coupling_size_MHz": 0.297, "highest_NQR_line_MHz": 0.064}, "Rh": {"Vzz_1e21_V_per_m2": -13.8, "asymmetry": 0.0}, "N": {"Vzz_1e21_V_per_m2": -4.69, "asymmetry": 0.1, "Vzz_axis": "at right angles to c (towards a neighbouring Rh)", "isotope": "14N", "quadrupole_coupling_size_MHz": 2.32, "highest_NQR_line_MHz": 1.8}}}, "structure": {"cell": {"a": 3.749, "c": 7.366}, "sites": [["Sr", "1a", 0, 0, 0], ["Ca", "1d", 0, 0, 0.5], ["Rh", "2f", 0.5, 0.5, 0.2711], ["N", "2g", 0, 0.5, 0.2678]], "relaxed_in": "r²SCAN", "starting_structure": "a calculated one from the Open Quantum Materials Database"}, "ground_state": {"method": "r²SCAN", "program": "dft", "energy_above_hull_meV_per_atom": 0, "magnetic_order": "none"}, "notes_on_the_results": {"notes": ["At N, a coarser mesh of k-points changes the gradient by 6%.", "Among the atoms of N, Vzz lies along 2 different directions.", "By Löwdin's projections, N's p orbital along the axis of Vzz holds 1.46 electrons, and the two across it 1.33 each on average. These counts move charge from anions to cations, so they compare only between sites with like neighbours, and to about 0.03 electron. In our tests an imbalance of under 0.2 electron followed the gradient poorly.", "At Sr, Ca and Rh, a coarser mesh of k-points may change the gradient by up to a quarter, or by 0.04 × 10²¹ V/m² where it is small."]}, "run_times": {"this_property": ["r²SCAN single point with electric field gradients (6 atoms, 3,872 k-points): 15 s on 16 vCPUs (AMD EPYC).", "r²SCAN single point with electric field gradients (6 atoms, 1,728 k-points): 24 s on 4 vCPUs (AMD EPYC).", "r²SCAN single point (6 atoms, 968 k-points): 21 s on 4 vCPUs (AMD EPYC).", "Together these used 7.0 vCPU-minutes."]}}